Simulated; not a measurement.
{"formula": "Y8RuIn2", "space_group": "C2/m", "property": "Mössbauer parameters", "of": {"nucleus": "99Ru"}, "method": {"name": "r²SCAN", "program": "dft", "known_error": "In our tests its isomer shifts missed 11 measured ones by 0.06 mm/s on average, of a range of 1.9."}, "notes": ["The parameters are for atoms at rest. Velocities are for the γ ray of 89.4 keV. The coupling is eQVzz, for the excited level's tabulated quadrupole moment Q of +231 mb (Stone, IAEA, INDC(NDS)-0833, 2021).", "The hyperfine field rests on the calculated magnetic order, leaves out its orbital and dipolar parts, which can be as large, and isn't given as a value. In our tests on two oxides, with parallel spins, it was 0.9 and 2.9 times the measured one.", "The isomer shift is against Ru metal, from the density at the nucleus by a straight line that is fitted to the measured shifts of 11 sites. Four of those are complex ions, which we calculated in salts of our own choice. We haven't compared this nucleus's calculated couplings with measured ones.", "Spin–orbit coupling is left out, which can move the gradients at and beside In. In our tests it moved some heavy elements' by next to nothing, and Bi's in Bi₂Se₃ by over half.", "The gradients are those of the magnetic state, whose order, uneven filling of the orbitals or slight distortion can give a site a gradient or an asymmetry that the structure's symmetry forbids.", "The remaining notes are on the crystal's structure and ground state.", "r²SCAN can give a metal moments that are too large, or that the real one lacks, and can choose the wrong order."], "values": {"sites": {"Ru": {"isomer_shift_mm_per_s": 0.13, "quadrupole_coupling_mm_per_s": -0.9, "Vzz_1e21_V_per_m2": -11.6, "asymmetry": 0.47, "Vzz_axis": "along b", "contact_hyperfine_field_T": null}}}, "structure": {"cell": {"a": 17.942, "b": 5.386, "c": 6.954, "beta": 112.86}, "sites": [["Y", "4i", 0.0927, 0, 0.4168], ["Y", "4i", 0.1446, 0, 0.9372], ["Y", "4i", 0.2995, 0, 0.7242], ["Y", "4i", 0.4879, 0, 0.2205], ["Ru", "2a", 0, 0, 0], ["In", "4i", 0.3234, 0, 0.3002]], "relaxed_in": "r²SCAN", "starting_structure": "a calculated one from the Alexandria database"}, "ground_state": {"method": "r²SCAN", "program": "dft", "energy_above_hull_meV_per_atom": 61, "magnetic_order": "antiferromagnetic"}, "notes_on_the_results": {"notes": ["At Ru the calculation gives a contact hyperfine field of zero.", "By Löwdin's projections, Ru's d orbitals hold 7.52 electrons, and dxy + dx²−y² − (dxz + dyz)/2 − dz² is 0.00, with z along the axis of Vzz. These counts move charge from anions to cations, so they compare only between sites with like neighbours, and to about 0.03 electron. A positive imbalance makes Vzz more positive, but uneven p orbitals, which aren't counted, often outweigh it."]}, "run_times": {"this_property": ["r²SCAN single point with electric field gradients, 2 runs (22 atoms, spin-polarised): 1.7 min (144 k-points) and 5.3 min (288 k-points) on 16 vCPUs (AMD EPYC).", "r²SCAN single point (22 atoms, 168 k-points, spin-polarised): 4.4 min on 16 vCPUs (AMD EPYC).", "Together these used 3.0 vCPU-hours."]}}